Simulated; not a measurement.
{"formula": "La3AgO6", "space_group": "P2/m", "property": "point defect", "of": {"defect": "Fe on La's site", "site_is_one_of": [["La", "1c", 0, 0, 0.5], ["La", "2n", 0.3854, 0.5, 0.2258]]}, "method": {"name": "r²SCAN supercell at one k-point, searched from several starting structures in PBEsol, corrected for its size, and set against HSE06's band edges", "program": "VASP 6.6.1, with our DFT code for the band edges and the permittivity, and pydefect 0.10.1 for the correction", "known_error": "Twenty-nine levels of Ti to Cu, nearly all in tetrahedral semiconductors, were 0.2 eV from measured ones on average, but both in gaps of over 3.5 eV were 0.8 too high; formation energies were 0.5 eV off for Schottky and Frenkel pairs, nearly all in halides, and a like calculation of neutral oxygen vacancies was 0.8 eV off."}, "notes": ["Charges from +1 to −3 were calculated, in a supercell of 60 atoms whose images lie 10.5 Å apart. There, at one mean-value k-point, away from Γ, VASP relaxed 26 defect structures with PBEsol, and then, with r²SCAN, the best at each charge that the defect held. A relaxation stops, often at its first step in the second functional, once it is predicted to gain under 4 meV more in the first or 8 meV in the second, and that gain is counted. One that runs out of steps may have up to 50 meV left. The size correction (after Kumagai and Oba) uses a static permittivity of 15 to 22 by axis.", "Only the nearest neighbours are listed, so longer bonds may be left out.", "The remaining notes are on the crystal's structure and ground state.", "In our tests on oxides and fluorides of Cu or Ag that is beyond divalent, the gap in r²SCAN was typically 45 to 65% narrower than HSE06's, which may itself be too wide."], "caution": "Some of these results are doubtful; see the notes after them.", "values": {"stable_charges": null, "transition_levels": null, "formation_energy_with_fermi_level_at_valence_band_top_eV": null, "formation_energy_with_fermi_level_in_mid_gap_eV": null}, "structure": {"cell": {"a": 3.979, "b": 5.754, "c": 6.978, "beta": 104.16}, "sites": [["Ag", "1a", 0, 0, 0], ["La", "1c", 0, 0, 0.5], ["La", "2n", 0.3854, 0.5, 0.2258], ["O", "2l", 0.5, 0.2538, 0.5], ["O", "4o", 0.1375, 0.2487, 0.8332]], "relaxed_in": "r²SCAN", "starting_structure": "a calculated one, made by putting other elements into a structure from the Materials Project or the Crystallography Open Database and relaxing it with the learned potential PET-OMat"}, "ground_state": {"method": "r²SCAN", "program": "our DFT code", "energy_above_hull_meV_per_atom": 0, "magnetic_order": "none"}, "notes_on_the_results": {"notes": ["The band edges are HSE06's, by our DFT code, 2.5 eV apart. Aligned by the mean electrostatic potential, HSE06's valence-band top lies 0.76 eV below r²SCAN's, and its conduction-band bottom 0.32 eV above r²SCAN's, whose gap is 1.39 eV with the supercell's settings. Unless it is said below, a deep level stays put while those edges move, so its depth changes by that edge's shift.", "The defect's levels aren't settled, since at a charge of −3 a run didn't finish or didn't settle.", "The study goes on without counting those runs of the defect, so none of the numbers below is settled. As the Fermi level rises through the gap, the defect's charge goes from +1 to 0, then −1, then −2. (+1/0) lies 1.32 eV above the valence-band top and 1.14 eV below the conduction-band bottom. (0/−1) lies 2.07 eV above the valence-band top and 0.40 eV below the conduction-band bottom. (−1/−2) lies 2.30 eV above the valence-band top and 0.16 eV below the conduction-band bottom. But one of the defect's orbitals is on the border between those that move with their band edge and those that don't, which leaves its level (−1/−2) unsettled.", "At a charge of −1, with two unpaired electrons and 72% of the atoms' spin on one Fe, it has 4 O at 1.82 to 1.91 Å, where La had 6 O at 2.33 to 2.50 Å (of which 2 O are now 3.41 Å away), and lies 1.0 Å off the site. At a charge of −2, with one unpaired electron and 59% of the atoms' spin on one Fe, it has 4 O at 1.84 Å, where La had 6 O at 2.33 to 2.50 Å (of which 2 O are now 3.44 Å away), and lies 1.0 Å off the site. At a charge of 0, with three unpaired electrons and 92% of the atoms' spin on one Fe, it has 4 O at 1.81 to 1.91 Å, where La had 6 O at 2.33 to 2.50 Å (of which 2 O are now 3.38 Å away), and lies 0.9 Å off the site. At a charge of +1, with four unpaired electrons and 84% of the atoms' spin on one Fe, it has 4 O at 1.78 to 1.88 Å, where La had 6 O at 2.33 to 2.50 Å (of which 2 O are now 3.19 to 3.22 Å away), and lies 0.8 Å off the site.", "Formation energy, not settled: 1.68 eV with the Fermi level in mid-gap (0.45 eV at the valence-band top and 1.21 eV at the conduction-band bottom), with chemical potentials, counted from the elements at 0 K, of −3.91 eV for Fe and −8.38 eV for La, in equilibrium with solid La₂AgO₄ (structure by analogy), solid La₂O₃ from the Materials Project and solid LaFeO₃ from the Materials Project. By these energies the crystal can't form from O₂ at 1000 K and 1 bar (−1.10 eV for O), so the growth that needs the least of that gas is taken, whether or not it is the best.", "At a charge of 0 the defect can capture a hole from the valence-band top, which frees 1.32 eV. Its luminescence isn't settled, since its levels aren't, so these numbers are only for information. The atoms then move, by 2.2 amu^½ Å in mass-weighted distance, and give 0.50 eV to phonons, so the emission peaks at 0.82 eV. Of that relaxation, 0.27 eV is the correction for the cell's size, mostly for the ions' polarisation beyond it. The motion and its forces are only those within the cell. By the forces that set off that motion, the phonons' mean energy is 48 meV, and so the Huang–Rhys factor is 10. That makes the band 0.37 eV wide at half its height in the cold, and 0.43 eV at 300 K. The two states' parabolas cross 0.34 eV up, which is the classical barrier to capture without light. Any error in HSE06's gap passes into these energies.", "At a charge of +1 and −3 at least one starting structure didn't settle, or rearranged the whole cell, and is left out. It didn't settle on every site, so a lower one may have been missed. Where Fe has a partly filled d or f shell, its levels are less sure, since r²SCAN misplaces such a shell. The spin isn't settled, since with four unpaired electrons the charge of −1 lies only about 0.07 eV higher than with two. That near the conduction-band bottom, and at so high a charge, (−1/−2) may not lie in the gap at all, given the error of the correction for the cell's size.", "The remaining notes are on the crystal's structure and ground state.", "The crystal's relaxation began in space group P-1 with 10 atoms in the primitive cell, and ended within 0.03 Å of the higher symmetry of space group P2/m."]}, "run_times": {"this_property": ["Our DFT code, r²SCAN single point (10 atoms, 60 k-points): 18 s on 4 vCPUs (Intel Xeon).", "Our DFT code, r²SCAN single point (10 atoms, 256 k-points): 6 s on 16 vCPUs (AMD EPYC).", "Our DFT code, HSE06 single point with band energies (10 atoms, 108 k-points, bands at 4 k-points): 3.4 min on 16 vCPUs (Intel Xeon).", "Our DFT code, r²SCAN single point with band energies (10 atoms, 128 k-points, bands at 4 k-points): 22 s on 4 vCPUs (Intel Xeon).", "Our DFT code, r²SCAN DFPT Γ-point phonons, permittivity and Born charges with their ground state (10 atoms, 90 k-points, further k-points of its own for the field's response): 38 s on 16 vCPUs (AMD EPYC).", "pydefect, finite-size charge corrections, 24 runs: 2 to 3 s each on 4 vCPUs, summing to 57 s.", "Its runs, timed or not, include those on the perfect crystal, and any on an element, but not those behind its hull of competing phases."]}}